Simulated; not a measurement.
{"formula": "C24H44N2O4", "space_group": "P-1", "property": "effective masses", "method": {"name": "r²SCAN+rVV10 without spin–orbit coupling or phonons, as the bare bands' conductivity masses, averaged over each edge's carriers at 300 K", "program": "The DFT code and BoltzTraP2 26.3.1"}, "notes": ["A carrier's mass is the harmonic mean over directions.", "The distance to the next band is the least at one k-point, among the states within 0.1 eV of the edge.", "A density-of-states mass gives the effective density of states at 300 K, and can lie under the conductivity mass where a band isn't parabolic.", "Values are capped at 50 mₑ. A heavier mass is only rough, and the interpolation's noise can make it far too light.", "Coordinates of k are in the reciprocal axes of the conventional cell.", "The remaining notes are on the crystal's structure and ground state.", "In a crystal of molecules, the gap in r²SCAN+rVV10 was typically 35 to 45% narrower than by G₀W₀ in our tests."], "structure": {"cell": {"a": 5.391, "b": 6.756, "c": 17.218, "alpha": 77.04, "beta": 81.94, "gamma": 75.21}, "sites": [["C", "2i", 0.0462, 0.3076, 0.485], ["C", "2i", 0.1206, 0.6541, 0.2567], ["C", "2i", 0.1341, 0.44, 0.2397], ["C", "2i", 0.1267, 0.2579, 0.6952], ["C", "2i", 0.1278, 0.0437, 0.6812], ["C", "2i", 0.1516, 0.2399, 0.9534], ["C", "2i", 0.184, 0.6067, 0.4747], ["C", "2i", 0.3722, 0.3622, 0.1857], ["C", "2i", 0.3615, 0.9447, 0.6328], ["C", "2i", 0.3843, 0.1469, 0.1699], ["C", "2i", 0.3851, 0.1481, 0.9011], ["C", "2i", 0.3859, 0.9339, 0.8862], ["H", "2i", 0.0267, 0.7406, 0.074], ["H", "2i", 0.0423, 0.9526, 0.3479], ["H", "2i", 0.0391, 0.5541, 0.7885], ["H", "2i", 0.0877, 0.1527, 0.4714], ["H", "2i", 0.1397, 0.7643, 0.2], ["H", "2i", 0.1289, 0.3271, 0.2963], ["H", "2i", 0.1126, 0.934, 0.7382], ["H", "2i", 0.1508, 0.3647, 0.6382], ["H", "2i", 0.137, 0.1391, 0.0123], ["H", "2i", 0.1605, 0.3931, 0.9622], ["H", "2i", 0.2064, 0.1519, 0.1445], ["H", "2i", 0.2062, 0.9423, 0.8611], ["H", "2i", 0.2871, 0.6459, 0.2885], ["H", "2i", 0.2933, 0.2473, 0.7269], ["H", "2i", 0.3314, 0.6942, 0.4532], ["H", "2i", 0.3746, 0.4736, 0.1285], ["H", "2i", 0.3856, 0.0352, 0.227], ["H", "2i", 0.3961, 0.2559, 0.8435], ["H", "2i", 0.3861, 0.8219, 0.9433], ["H", "2i", 0.4385, 0.8631, 0.0717], ["H", "2i", 0.4544, 0.6409, 0.7869], ["H", "2i", 0.4876, 0.3038, 0.4099], ["O", "2i", 0.3491, 0.7593, 0.6223], ["O", "2i", 0.4561, 0.9763, 0.394], ["N", "2i", 0.2284, 0.4144, 0.4601]], "relaxed_in": "r²SCAN+rVV10", "starting_structure": "a measured one from the Crystallography Open Database"}, "values": {"electron_mass_mₑ": 8.4, "electron_masses_by_direction_mₑ": {"along a": 2.8, "at 11° from the normal to the ac plane": "over 50", "normal to the ab plane": "over 50"}, "electron_density_of_states_mass_mₑ": 8.2, "effective_density_of_conduction_states_at_300_K_per_cm3": 5.9e+20, "conduction_bottom_at": "zone-boundary point k = (0, 0.5, 0.5)", "distance_to_the_next_conduction_band_eV": 0.99, "hole_mass_mₑ": 33, "hole_masses_by_direction_mₑ": {"at 15° from b": 12, "at 16° from the normal to the bc plane": "over 50", "normal to the ab plane": "over 50"}, "hole_density_of_states_mass_mₑ": 15, "effective_density_of_valence_states_at_300_K_per_cm3": 1.4e+21, "valence_top_at": "zone-boundary point k = (0.5, 0, 0.5)", "distance_to_the_next_valence_band_eV": 0.02}, "ground_state": {"method": "r²SCAN+rVV10", "program": "dft", "energy_above_hull_meV_per_atom": 87, "magnetic_order": "none"}, "notes_on_the_results": {"notes": ["Electrons, whose edge lies at the zone-boundary point k = (0, 0.5, 0.5): 2.80 mₑ along a, 640 at 11° from the normal to the ac plane and over 100000 normal to the ab plane, with a harmonic mean of 8.37. Their density-of-states mass, with all bands and valleys, is 8.18 mₑ. At the edge's own wavevector, the next band lies 1.30 eV higher. Among the states within 0.1 eV of the edge, that vertical distance falls to about 0.99 eV.", "Holes, whose edge lies at the zone-boundary point k = (0.5, 0, 0.5): 12.4 mₑ at 15° from b, 97 at 16° from the normal to the bc plane and 22000 normal to the ab plane, with a harmonic mean of 32.9. Their density-of-states mass, with all bands and valleys, is 14.9 mₑ. At the edge's own wavevector, the next band lies 0.07 eV lower. Among the states within 0.1 eV of the edge, that vertical distance falls to about 0.02 eV.", "The remaining notes are on the crystal's structure and ground state.", "Its volume ends 9% smaller than in the measured structure from which it began. The calculation leaves out thermal and zero-point expansion."], "on_the_method": {"known_error": "We have no test on crystals of molecules or on bands as narrow as its electrons' and holes', whose masses depend strongly on the functional, and whose real carriers often hop as small polarons."}}, "run_times": {"this_property": ["r²SCAN+rVV10 single point with band energies, 5 runs (74 atoms, 18 k-points): from 6 s (bands at 2 k-points) to 94 s (bands at 320 k-points) on 16 vCPUs (AMD EPYC), summing to 4.2 min.", "BoltzTraP2, band interpolation and Boltzmann transport (74 atoms, 4 bands, 279 irreducible k-points): 2 s on 4 vCPUs (Intel Xeon).", "Together these used 67 vCPU-minutes."]}}